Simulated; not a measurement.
{"formula": "TiC", "space_group": "Fm-3m", "property": "relaxed structure and ground state", "method": {"name": "r²SCAN", "program": "dft", "in_general": "The crystal is relaxed with density functional theory in a plane-wave PAW code, using r²SCAN, a meta-GGA functional, with spin. DFT starts from a learned potential's guess (PET-MAD or PET-OMat) where that lies near the starting structure, and from the starting structure too where the guess goes far. A few collinear magnetic orders are tried wherever a moment survives, and the relaxation keeps the starting symmetry unless such an order lowers it. All this is at 0 K, for perfectly ordered crystals, without zero-point energy, spin–orbit coupling, a Hubbard U or long-range dispersion forces."}, "values": {"volume_Å3_per_atom": 10.13, "density_g_per_cm3": 4.91, "formation_energy_eV_per_atom": -0.98, "cohesive_energy_eV_per_atom": 7.13, "band_gap_eV": 0.0, "magnetic_order": "none"}, "structure": {"cell": {"a": 4.328}, "sites": [["Ti", "4a", 0, 0, 0], ["C", "4b", 0.5, 0.5, 0.5]], "relaxed_in": "r²SCAN", "starting_structure": "a measured one from the Crystallography Open Database", "before_relaxation": {"space_group": "Fm-3m", "cell": {"a": 4.328}, "sites": [["Ti", "4a", 0, 0, 0], ["C", "4b", 0.5, 0.5, 0.5]]}}, "measured": ["Measured at an unlisted temperature: a = 4.328 Å (Acta Chemica Scandinavica A 32, 89, 1978; COD 9012564). The relaxed volume is the same."], "notes_on_the_results": {"notes": ["Relaxed TiC: space group Fm-3m, 2 atoms in the primitive cell, 10.13 Å³ per atom, 4.91 g/cm³", "Neighbours: Ti has 6 C at 2.16 Å and 12 Ti at 3.06 Å [TiC₆ octahedron]. C has 6 Ti at 2.16 Å.", "Formation energy: −0.980 eV per atom, from ω-Ti (space group P6/mmm, lower in r²SCAN than its usual form) and graphite (space group P6_3/mmc).", "Cohesive energy: 7.13 eV per atom, from free atoms. The elements' own are Ti 4.68, C 7.61. The calculated values leave out spin–orbit coupling.", "Magnetism: no moments. No lower state came from starting with parallel spins.", "Band gap (r²SCAN): none, so it is a metal. Its electrons could fill whole bands, but these overlap the next by at least 1.31 eV. The density of states at the Fermi level, averaged over about 0.1 eV, is 0.12 per eV per atom."]}, "run_times": {"this_calculation": ["r²SCAN single point, 4 runs (2 atoms): from 1 s (14×14×14 k-mesh, light settings) to 6 s (14×14×14 k-mesh, spin-polarised, light settings) on 4 vCPUs (Intel Xeon), summing to 12 s.", "r²SCAN relaxation, 2 runs (2 atoms): 4 s (16×16×16 k-mesh, 4 steps) and 5 s (22×22×22 k-mesh, 3 steps) on 4 vCPUs (Intel Xeon).", "r²SCAN single point with band energies (2 atoms, 13×13×13 k-mesh, bands at 298 k-points): 2 s on 4 vCPUs (Intel Xeon).", "Together these used 92 vCPU-seconds."]}}